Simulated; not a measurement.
{"material": "amorphous SiO₂/largely crystalline HfO₂ with an oxide layer of 50% Ce and 50% Po", "family": "dipole layers between amorphous silica and largely crystalline hafnia", "design": {"dopant": "Ce", "codopant": "Po", "share": 50}, "added_cations_1e14_per_cm2": {"Ce": 3.63, "Po": 3.63}, "method": "Learned potentials made this structure. NEP89 quenched the two films, and PET-MAD relaxed them, and then, with every mass set to 25 u, melted the middle of the stack at 5000 K, held it at 3200 K for 4.5 ps, cooled it to 1400 K in 9 ps and then to 100 K, and relaxed it. r²SCAN at 500 eV (PAW, Γ point, dipole correction) then relaxed it for up to 12 steps, towards 0.12 eV/Å. Atoms tagged 0 stayed where the potentials put them, and those tagged 2 moved as one body. The undoped stacks' and crystalline oxides' values were calculated beforehand in the DFT code, with the same PAW files. A threshold shift is the vacuum step of a blank, which is the same stack with a layer of HfO₂, less this stack's.", "check_against_measurements": "This method missed its check: for six elements, differences between mean shifts were 0.32 V off, where 0.25 was allowed and predicting no change gives 0.44. That supports a large change's direction, and not its size. The other quantities are unchecked. No measured shift was compared for Ce. No measured shift was compared for Po.", "limits": "There is no silicon channel, gate metal or fixed charge, and the layer was put at the interface by hand. The potentials have no explicit long-range electrostatics. PET-MAD's energies favour large dipoles more than r²SCAN's do, so it probably exaggerates differences between layers. The slab's free faces can set its gap. The melt's height is fixed by an assumed volume for each oxide, which the added thickness mostly repeats.", "note": "This is one small glass. Its step scatters from glass to glass by 0.6 to 1.2 V, depending on the layer, so only the mean of many is a prediction. A state's shares are as the DFT code divides it among the atoms, and another division would give other shares.", "zero_of_the_shifts": "The blank only adds HfO₂ to HfO₂, which should shift nothing, yet its vacuum step lies 0.26 ± 0.05 V from that of the stack with no layer, for an unknown cause. So the zero of these shifts is unsure by about that much, and those from the blank were mostly more negative than the measured ones.", "threshold_shift_of_all_cells_V": {"mean": -0.741, "standard_error": 0.06, "cells": 122, "mean_from_the_stack_with_no_layer": -0.474}, "r2SCAN": {"vacuum_step_hafnia_less_silica_eV": -1.259, "slab_gap_eV": 1.815, "highest_filled_state_shares": {"O": 0.82, "Si": 0.01, "Hf": 0.02, "Po": 0.07, "Ce": 0.09}, "lowest_empty_state_shares": {"O": 0.03, "Si": 0.0, "Hf": 0.0, "Po": 0.0, "Ce": 0.97}, "threshold_shift_V": -0.358, "largest_force_left_eV_per_angstrom": 0.092, "dopants": {"Ce": {"effective_coordination_number": 4.95, "oxygen_bond_angstrom": 2.237, "share_of_its_oxygens_on_Si": 0.42, "share_of_its_oxygens_on_Hf": 0.37}, "Po": {"effective_coordination_number": 3.66, "oxygen_bond_angstrom": 2.073, "share_of_its_oxygens_on_Si": 0.53, "share_of_its_oxygens_on_Hf": 0.33}}, "Si_O_Si_bridges": 38, "oxygens_on_one_Si": 20, "O_O_bonds": 0}, "structure_from_the_learned_potentials": {"cell_angstrom": [10.5, 10.5, 30.0], "elements": "O O O O Si O Si O O O O O Si O O Si Si Si O Si Si O O O Si O Si O O Si O O O Si O O O O O Si Si O O Si O O O O O Si Si O O O O O O Si Si O Si O O O Si Si O O Si O O Si O O Hf Hf O O O O O O O O O Hf Hf O Hf O Hf Hf Hf Hf O O Hf O Hf O O O O O O O O Hf Hf O Hf Hf Hf O O O Hf O O O O O O Hf O Hf O O O O O O Hf Hf O O O Hf O O O O Hf Hf Po O O O O Ce Ce O Po O O O O O O Ce Po O O O O Ce Po O", "tags": "101100001101111010111001000011101101111100010001011101000000111001010010112112121122211212111222212212111212222211222221211211111212212111122212111111111111111111111111", "positions_angstrom": [[4.623, 8.168, 10.232], [8.443, 6.073, 8.039], [4.203, 3.924, 15.21], [4.781, 7.992, 14.926], [9.724, 2.888, 8.52], [2.887, 0.908, 8.224], [4.263, 3.494, 7.192], [10.034, 6.24, 6.029], [0.788, 9.327, 10.294], [4.87, 1.99, 13.129], [4.219, 4.968, 6.525], [9.852, 7.785, 14.519], [3.252, 1.893, 9.51], [2.88, 6.34, 10.962], [9.003, 8.802, 16.942], [7.697, 0.242, 6.05], [7.667, 5.086, 16.4], [8.454, 5.959, 6.405], [7.788, 4.166, 15.041], [0.66, 3.658, 13.23], [5.744, 9.013, 11.032], [3.634, 6.554, 8.387], [2.22, 6.694, 6.223], [7.883, 0.11, 18.614], [1.938, 1.7, 7.138], [7.77, 4.581, 5.815], [6.352, 8.117, 6.309], [4.83, 7.526, 6.165], [8.499, 6.121, 10.681], [4.151, 0.84, 12.198], [9.777, 4.473, 13.469], [3.028, 2.708, 6.436], [8.897, 8.797, 9.214], [8.635, 5.212, 9.38], [8.655, 2.882, 7.332], [9.472, 1.837, 9.748], [3.948, 0.198, 14.945], [2.339, 2.113, 20.516], [1.547, 4.698, 12.382], [8.193, 4.617, 13.535], [7.491, 9.409, 8.693], [9.236, 10.458, 5.606], [0.541, 7.594, 8.124], [0.06, 8.295, 13.109], [6.641, 9.567, 5.577], [3.904, 3.24, 8.784], [10.012, 4.357, 9.155], [6.616, 9.881, 9.973], [6.643, 8.289, 7.892], [4.082, 6.67, 9.955], [8.083, 7.088, 11.914], [0.231, 9.908, 13.135], [7.672, 0.173, 7.684], [7.791, 6.161, 13.218], [0.144, 10.117, 7.891], [0.609, 8.67, 5.722], [5.844, 3.1, 7.021], [0.024, 8.908, 8.972], [0.727, 7.261, 6.523], [7.322, 1.73, 5.498], [2.351, 6.112, 12.493], [2.6, 0.611, 12.544], [1.939, 2.228, 10.337], [1.306, 0.767, 5.966], [0.179, 10.134, 6.261], [4.661, 9.376, 15.7], [0.671, 2.4, 7.939], [9.337, 8.06, 12.08], [3.73, 6.478, 6.79], [7.495, 7.1, 5.763], [0.16, 2.226, 12.649], [7.357, 3.101, 6.404], [5.132, 8.99, 20.805], [3.871, 9.11, 17.052], [7.497, 7.25, 24.074], [1.099, 3.738, 20.319], [3.436, 5.776, 17.084], [8.645, 2.001, 24.502], [4.976, 3.777, 18.937], [8.971, 3.752, 22.689], [10.309, 3.909, 18.725], [7.91, 7.305, 18.924], [3.395, 5.497, 24.5], [0.997, 3.748, 22.496], [0.958, 9.0, 24.455], [1.066, 0.432, 20.404], [9.013, 5.543, 18.956], [8.646, 8.999, 24.502], [6.356, 3.726, 20.382], [6.246, 3.753, 22.49], [4.068, 9.039, 18.984], [3.819, 1.951, 19.097], [1.096, 7.104, 20.413], [7.498, 3.751, 24.076], [3.401, 9.004, 24.499], [6.205, 9.002, 24.444], [4.837, 9.003, 22.969], [3.512, 6.011, 13.588], [10.089, 9.001, 22.98], [3.4, 2.001, 24.498], [1.237, 9.515, 15.656], [3.716, 3.751, 22.681], [5.194, 0.385, 18.85], [5.17, 7.189, 18.86], [2.715, 10.488, 19.38], [3.721, 7.251, 22.689], [6.164, 10.019, 16.044], [4.836, 2.003, 22.969], [7.5, 0.25, 24.076], [0.956, 2.002, 24.457], [10.088, 2.002, 22.981], [2.25, 3.749, 24.079], [6.609, 0.378, 20.267], [7.584, 5.33, 20.38], [8.97, 7.254, 22.684], [6.2, 5.502, 24.446], [2.25, 7.251, 24.08], [6.247, 7.249, 22.488], [0.999, 7.254, 22.495], [5.073, 5.557, 20.858], [3.72, 0.254, 22.682], [2.305, 5.424, 20.532], [5.098, 1.987, 20.851], [2.255, 0.25, 24.081], [2.489, 3.767, 18.691], [6.491, 7.261, 20.368], [7.683, 9.099, 20.64], [10.344, 2.039, 20.826], [7.579, 2.2, 20.016], [0.953, 5.505, 24.448], [7.336, 3.742, 12.436], [8.643, 5.504, 24.499], [4.834, 5.5, 22.971], [3.817, 5.59, 19.121], [6.204, 2.004, 24.443], [0.069, 8.982, 20.782], [10.257, 5.501, 20.804], [4.46, 6.037, 15.394], [10.41, 7.162, 18.775], [8.973, 0.251, 22.69], [0.999, 0.25, 22.5], [6.248, 0.25, 22.49], [9.04, 9.023, 19.109], [10.084, 5.504, 22.975], [5.981, 3.781, 10.882], [6.299, 5.879, 16.16], [5.083, 9.982, 12.146], [1.531, 3.078, 14.485], [7.432, 4.068, 9.52], [0.479, 0.874, 11.06], [1.927, 3.797, 16.577], [8.645, 1.013, 15.935], [5.014, 2.077, 15.338], [4.358, 1.395, 10.607], [5.344, 5.648, 10.325], [1.345, 7.368, 12.829], [6.753, 7.965, 11.741], [0.547, 2.08, 16.786], [3.6, 2.01, 16.955], [1.426, 0.654, 14.7], [0.246, 7.337, 16.314], [10.414, 0.144, 18.796], [7.776, 4.18, 17.766], [1.016, 5.535, 15.711], [2.682, 7.606, 19.37], [9.239, 1.875, 18.04], [8.097, 9.71, 15.383], [9.01, 6.013, 16.738]]}, "structure_after_r2SCAN": {"cell_angstrom": [10.5, 10.5, 30.0], "elements": "O O O O Si O Si O O O O O Si O O Si Si Si O Si Si O O O Si O Si O O Si O O O Si O O O O O Si Si O O Si O O O O O Si Si O O O O O O Si Si O Si O O O Si Si O O Si O O Si O O Hf Hf O O O O O O O O O Hf Hf O Hf O Hf Hf Hf Hf O O Hf O Hf O O O O O O O O Hf Hf O Hf Hf Hf O O O Hf O O O O O O Hf O Hf O O O O O O Hf Hf O O O Hf O O O O Hf Hf Po O O O O Ce Ce O Po O O O O O O Ce Po O O O O Ce Po O", "tags": "101100001101111010111001000011101101111100010001011101000000111001010010112112121122211212111222212212111212222211222221211211111212212111122212111111111111111111111111", "positions_angstrom": [[4.565, 8.233, 10.218], [8.443, 6.073, 8.039], [4.388, 4.296, 14.958], [4.743, 8.326, 14.625], [9.724, 2.888, 8.52], [2.887, 0.908, 8.224], [4.263, 3.494, 7.192], [10.034, 6.24, 6.029], [0.795, 9.338, 10.283], [4.85, 2.179, 12.948], [4.219, 4.968, 6.525], [9.736, 8.084, 14.379], [3.253, 1.902, 9.49], [2.711, 6.487, 10.844], [9.028, 9.253, 16.722], [7.697, 0.242, 6.05], [7.575, 5.5, 16.331], [8.454, 5.959, 6.405], [7.687, 4.42, 15.088], [0.636, 3.761, 13.148], [5.713, 9.041, 11.019], [3.634, 6.554, 8.387], [2.22, 6.694, 6.223], [7.87, 0.573, 18.371], [1.938, 1.7, 7.138], [7.77, 4.581, 5.815], [6.352, 8.117, 6.309], [4.83, 7.526, 6.165], [8.527, 6.158, 10.674], [4.179, 0.906, 12.135], [9.688, 4.386, 13.514], [3.028, 2.708, 6.436], [8.898, 8.797, 9.196], [8.634, 5.22, 9.383], [8.655, 2.882, 7.332], [9.419, 1.85, 9.732], [3.925, 0.512, 14.74], [2.354, 2.576, 20.323], [1.358, 4.899, 12.274], [8.14, 4.737, 13.56], [7.491, 9.409, 8.693], [9.236, 10.458, 5.606], [0.541, 7.594, 8.124], [-0.053, 8.516, 12.961], [6.641, 9.567, 5.577], [3.904, 3.24, 8.784], [10.012, 4.357, 9.155], [6.627, 9.884, 9.975], [6.643, 8.289, 7.892], [4.014, 6.731, 9.957], [8.066, 7.169, 11.854], [0.152, 10.124, 12.994], [7.672, 0.173, 7.684], [7.904, 6.298, 13.21], [0.144, 10.117, 7.891], [0.609, 8.67, 5.722], [5.844, 3.1, 7.021], [0.024, 8.908, 8.972], [0.727, 7.261, 6.523], [7.322, 1.73, 5.498], [2.188, 6.301, 12.373], [2.618, 0.646, 12.43], [1.963, 2.285, 10.32], [1.306, 0.767, 5.966], [0.179, 10.134, 6.261], [4.678, 9.692, 15.434], [0.671, 2.4, 7.939], [9.215, 8.277, 11.942], [3.73, 6.478, 6.79], [7.495, 7.1, 5.763], [0.228, 2.292, 12.6], [7.357, 3.101, 6.404], [5.139, 9.492, 20.542], [3.916, 9.448, 16.802], [7.519, 7.746, 23.815], [1.11, 4.206, 20.065], [3.369, 6.188, 16.829], [8.667, 2.496, 24.243], [4.963, 4.261, 18.671], [8.993, 4.248, 22.43], [10.322, 4.406, 18.451], [7.914, 7.776, 18.699], [3.417, 5.992, 24.241], [1.019, 4.243, 22.238], [0.98, 9.496, 24.196], [1.073, 0.908, 20.152], [9.016, 6.021, 18.796], [8.668, 9.494, 24.244], [6.388, 4.227, 20.087], [6.268, 4.248, 22.231], [4.073, 9.524, 18.73], [3.815, 2.422, 18.892], [1.115, 7.594, 20.166], [7.519, 4.246, 23.817], [3.423, 9.5, 24.24], [6.227, 9.498, 24.185], [4.859, 9.498, 22.71], [3.368, 6.253, 13.44], [10.111, 9.497, 22.721], [3.422, 2.497, 24.239], [1.24, 9.696, 15.46], [3.738, 4.246, 22.422], [5.202, 0.862, 18.583], [5.166, 7.66, 18.621], [2.711, 10.988, 19.09], [3.743, 7.747, 22.43], [6.178, 10.348, 15.723], [4.858, 2.498, 22.71], [7.522, 0.745, 23.817], [0.978, 2.498, 24.198], [10.11, 2.497, 22.722], [2.272, 4.245, 23.82], [6.603, 0.852, 20.024], [7.602, 5.844, 20.236], [8.991, 7.749, 22.425], [6.222, 5.997, 24.187], [2.272, 7.746, 23.821], [6.269, 7.745, 22.229], [1.021, 7.749, 22.236], [5.079, 6.033, 20.591], [3.742, 0.749, 22.423], [2.31, 5.904, 20.241], [5.113, 2.486, 20.58], [2.277, 0.746, 23.822], [2.489, 4.167, 18.464], [6.489, 7.745, 20.128], [7.693, 9.584, 20.406], [10.352, 2.521, 20.532], [7.591, 2.665, 19.792], [0.974, 6.001, 24.189], [7.183, 3.926, 12.492], [8.665, 5.999, 24.24], [4.856, 5.996, 22.712], [3.831, 6.062, 18.867], [6.226, 2.499, 24.184], [0.08, 9.466, 20.528], [10.283, 5.979, 20.556], [4.425, 6.394, 15.17], [10.418, 7.637, 18.532], [8.995, 0.746, 22.431], [1.021, 0.745, 22.241], [6.27, 0.746, 22.23], [9.039, 9.498, 18.878], [10.106, 6.0, 22.716], [5.926, 3.83, 10.891], [6.259, 6.332, 15.994], [5.122, 10.058, 12.135], [1.669, 3.266, 14.317], [7.392, 4.125, 9.552], [0.464, 0.918, 10.977], [1.832, 4.184, 16.382], [8.56, 1.465, 15.709], [5.005, 2.423, 15.169], [4.388, 1.387, 10.532], [5.202, 5.665, 10.452], [1.205, 7.563, 12.703], [6.66, 7.921, 11.698], [0.491, 2.477, 16.602], [3.601, 2.416, 16.706], [1.514, 0.857, 14.486], [0.208, 7.69, 16.128], [10.406, 0.612, 18.552], [7.635, 4.684, 17.764], [0.944, 5.883, 15.465], [2.678, 8.118, 19.129], [9.216, 2.328, 17.838], [8.134, 10.144, 15.171], [8.959, 6.374, 16.583]]}, "run_times": ["melt and quench of 2 cells with the learned potential PET-MAD, 64 runs (168 atoms): 2,161 to 6,933 s each on 4 vCPUs (AMD EPYC, Intel Xeon).", "r²SCAN relaxation, 127 runs (168 atoms): 713 to 6,654 s each on 16 vCPUs (AMD EPYC, Intel Xeon).", "HSE06 single point, 4 runs (168 atoms): 959 to 1,657 s each on 16 vCPUs (AMD EPYC, Intel Xeon).", "r²SCAN relaxation, with no result as it passed its time limit: 21,604 s on 16 vCPUs (Intel Xeon)."]}